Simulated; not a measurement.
{"formula": "LaGaSe2", "space_group": "C2", "property": "orbital make-up of the electronic states", "method": {"name": "r²SCAN+rVV10, with Löwdin's projections of the states", "program": "our DFT code", "known_error": "In our tests on 61 crystals, our DFT code and VASP agreed within 0.05 eV on a centre and 1 point on a share nine times in ten, but another choice of orbitals often changes a share by 10 to 60% of itself, and typically moves a centre by 0.1 eV, or by 0.3 for an early metal's d and 0.7 for a metal's p."}, "notes": ["Our DFT code projects the states on free atoms' orbitals, made orthogonal by Löwdin's method, and our own script averages over energy, so counts and shares are approximate.", "A shell's centre is the mean energy of the middle 80% of its filled states, over all its element's atoms, and its marks are the means around their 10% and 90% points. Its count includes its share of the bonds, so a formally empty shell has one too.", "Energies are from the valence-band top, and states are counted down to −12 eV, or −17 for La 5d, Ga 4s, Ga 4p and Se 4p. A shell may have gaps between its marks, so its centre is a mean and needn't be a level. Weight in a distant band can pull a mark far out, and the centre too.", "The shares of the highest filled and the lowest empty state are means over any states that are degenerate with them. Those within 0.3 eV can differ, since a flatter band nearby can outweigh that state.", "The rest of the states lies in shells that aren't named, such as most elements' outer s, or in no orbital, as between the atoms. Most metals' empty p shells aren't projected on, so their neighbours' counts and shares take in part of that weight.", "The d shell of La is wide enough to take in part of the neighbours' states, so its weight in the filled states can be too high.", "The f shell of La is empty in the free atom, so its count is mixed in from other states, and its weight in the filled states depends much on the projection.", "r²SCAN puts the empty f levels of La too low, so their share of the lowest empty states can be too high.", "These states are calculated without spin–orbit coupling, which would split Se 4p."], "caution": "The crystal's structure or ground state is in some doubt; see the notes after the results.", "values": {"filled_shells": {"La 5d": {"electrons_per_atom": 1.9, "centre_eV": null, "lower_mark_eV": null, "upper_mark_eV": -1.2}, "La 4f": {"electrons_per_atom": 0.2, "centre_eV": -1.79, "lower_mark_eV": -3.4, "upper_mark_eV": -0.5}, "Ga 4s": {"electrons_per_atom": 1.4, "centre_eV": -4.93, "lower_mark_eV": -8.2, "upper_mark_eV": -0.7}, "Ga 4p": {"electrons_per_atom": 1.5, "centre_eV": null, "lower_mark_eV": null, "upper_mark_eV": -0.9}, "Se 4p": {"electrons_per_atom": 4.5, "centre_eV": -2.89, "lower_mark_eV": -5.3, "upper_mark_eV": -1.4}}, "shares_within_0.3_eV_of_the_valence_band_top_percent": {"Se 4p": 41, "Ga 4s": 23, "Ga 4p": 15, "La 5d": 11, "La 4f": 7, "the rest": 3}, "shares_within_0.3_eV_of_the_conduction_band_bottom_percent": {"La 5d": 75, "Ga 4s": 7, "La 4f": 5, "Se 4p": 3, "Ga 4p": 2, "the rest": 9}, "shares_of_the_highest_filled_state_percent": {"Se 4p": 41, "Ga 4s": 24, "Ga 4p": 15, "La 5d": 9, "La 4f": 7, "the rest": 3}, "shares_of_the_lowest_empty_state_percent": {"La 5d": 79, "Ga 4s": 6, "La 4f": 3, "Ga 4p": 2, "Se 4p": 1, "the rest": 9}}, "structure": {"cell": {"a": 5.97, "b": 5.967, "c": 11.393, "beta": 104.06}, "sites": [["La", "4c", 0.171, 0, 0.3271], ["Ga", "4c", 0.24, 0.8062, 0.8854], ["Se", "4c", 0.1967, 0.2488, 0.8896], ["Se", "4c", 0.1996, 0.5015, 0.3934]], "relaxed_in": "r²SCAN+rVV10", "starting_structure": "a calculated one from the Alexandria database"}, "ground_state": {"method": "r²SCAN+rVV10", "program": "our DFT code", "energy_above_hull_meV_per_atom": 51, "magnetic_order": "none"}, "notes_on_the_results": {"notes": ["Part of La 5d lies far down, among the s bands, which pull its lower mark down to −10.3 eV, and can pull its centre too, which comes out at −3.36 eV, so neither is given as a value.", "Part of Ga 4p lies far down, among the s bands, which pull its lower mark down to −13.4 eV, and can pull its centre too, which comes out at −4.35 eV, so neither is given as a value.", "The remaining notes are on the crystal's structure and ground state.", "Another structure of this formula, one from Alexandria in space group Pm, lies 23 meV per atom below the crystal.", "In r²SCAN+rVV10, a gap as narrow as this crystal's is often half the real one, or less."]}, "run_times": {"this_property": ["Our DFT code, r²SCAN+rVV10 single point with density of states (8 atoms, 147 k-points, 845-point k-mesh for the density of states): 45 s on 16 vCPUs (Intel Xeon)."]}}